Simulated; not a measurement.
{"formula": "PtAs2", "space_group": "Pa-3", "property": "sound speeds, the Debye temperature, and rough estimates of the thermal conductivity", "method": {"name": "Christoffel's equation for sound, starting from the crystal as relaxed in optB88-vdW", "program": "VASP 6.6.1", "run_in": "optB88-vdW", "by_quantity": ["Debye temperature, longitudinal speed of sound, transverse speed of sound: optB88-vdW, from the elastic constants"], "in_general": "The elastic constants, from strained cells in the ground state's own method, give the speeds and the Debye temperature. Cahill's model gives the conductivity of a glass, and Slack's formula a rough one for the crystal, with no scattering calculated and the anharmonicity guessed from Poisson's ratio. In our test on 51 measured crystals, with r²SCAN's elastic constants, Slack's was typically off by a factor of 2.6, either way. The ground state's own program gives the stresses. Our own scripts fit the elastic constants to them, and apply the published formulas."}, "values": {"longitudinal_sound_speed_of_a_polycrystal_in_km/s": 4.88, "shear_sound_speed_of_a_polycrystal_in_km/s": 2.84, "Debye_mean_of_the_sound_speeds_in_km/s": 3.13, "highest_sound_speed_in_any_direction_in_km/s": 5.28, "lowest_sound_speed_in_any_direction_in_km/s": 2.55, "acoustic_impedance_of_a_polycrystal_in_MRayl": 49.9, "Debye_temperature_from_the_elastic_constants_in_K": 351, "least_lattice_thermal_conductivity_at_300_K_by_Cahill's_model_in_W/(m_K)": 0.77, "lattice_thermal_conductivity_at_300_K_by_Slack's_formula_in_W/(m_K)": 12.5}, "structure": {"cell": {"a": 6.071}, "sites": [["Pt", "4a", 0, 0, 0], ["As", "8c", 0.3836, 0.3836, 0.3836]], "relaxed_in": "optB88-vdW", "starting_structure": "a measured one from the Crystallography Open Database"}, "notes_on_the_results": {"notes": ["Sound, from the elastic constants by VASP's optB88-vdW: in a polycrystal 4.88 km/s lengthwise and 2.84 in shear, from a bulk modulus of 133 GPa, a shear modulus of 82.6 GPa and a density of 10.24 g/cm³. Its acoustic impedance is 49.9 MRayl.", "The three waves' speeds in km/s are 5.28, 2.55 and 2.55 along a. Over all directions they range from 2.55 to 5.28.", "Debye temperature: 351 K, from a mean speed of 3.13 km/s, which is over the single crystal's directions and weights the slowest waves most.", "Cahill's model gives 0.77 W/(m K) at 300 K for the conductivity that its lattice would have as a glass, which is roughly the least that it could have.", "Slack's formula gives 13 W/(m K) at 300 K, for 12 atoms in the primitive cell and a Grüneisen parameter of 1.47, which is only guessed from Poisson's ratio, 0.24. No scattering of phonons was calculated."]}, "run_times": {"this_calculation": ["The learned potential PET-OMat, finite-difference Hessian to precondition DFT's relaxation, 2 runs (12 atoms): 10 to 12 s each on 4 vCPUs (AMD EPYC).", "VASP, optB88-vdW relaxation in a fixed cell for the elastic constants, 2 runs (12 atoms, 10×10×10 k-mesh, 3 steps): 33 to 34 min each on 16 vCPUs (AMD EPYC).", "Together these used 18 vCPU-hours."]}}